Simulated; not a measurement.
{"step": "TiNCl* → TiN* + Cl*", "face": "TiN(100)", "about": "Part of a network of reactions for the thermal atomic layer deposition of TiN on itself. The slab was cut from the crystal at rev-vdW-DF2's lattice (a = 4.230 Å), and is 6.4 Å thick, with its lowest 50% of atoms held and N and Ti outermost. In rev-vdW-DF2 it had the lowest surface energy of 6 endings with the film's own formula, of 6 low-index faces that aren't polar, each in its smallest cell. In rev-vdW-DF2's tests of this slab with Cl, CO and an adatom, a finer k-mesh than the energies' moved an energy of adsorption by up to 0.03 eV (1.4%), a wider cell (where the site was the same) by 0.010 eV (0.5%), and more held layers by 0.12 eV (6.2%), where the percentages are of those energies' mean size. Its low work function can bring the program's warning of density in the vacuum, but 7.5 Å more vacuum moved the energies of NH₃, NH₂ and Br by under 0.001 eV (0.1% of their binding). Vibrations are taken on a rigid slab, so by the reduced mass the stretch of a bond to one of its N, other than H's, can be a quarter or more too low.", "method": "Plane-wave PAW DFT in our DFT code. rev-vdW-DF2 made the structures and vibrations, from starts that learned potentials proposed, and r²SCAN+rVV10, optB88-vdW and RPBE are single points on those structures. optB88-vdW is close kin to rev-vdW-DF2, so their agreement shows little, and RPBE has no dispersion, so it binds large fragments too weakly. A star marks what is adsorbed. Each fragment is alone in its cell on a clean face, where a film that grows is crowded and rough. Energies are electronic, with no zero-point energy unless they say so. The slab is Ti48N48, with its lowest 48 atoms held, in a cell of 1.07 nm² by 22.5 Å, with a dipole correction. Its k-mesh is 2×2 shifted for structures and 3×3 for energies, which are extrapolated from a Gaussian smearing of 0.2 eV. Each energy had a search for lower electronic states. rev-vdW-DF2's also tested for a magnet, and the other methods have spin only where it found one. Wavenumbers are with the slab held still, so by the reduced mass the stretch of a bond to one of its atoms is too low, by up to about half where that atom is much the lighter. Reactants and products are each at their lowest found, and apart, from runs that aren't among those timed here. Atoms count as bonded within 1.22 times the sum of their covalent radii plus 0.1 Å, and hollows of different stacking aren't told apart.", "search": "The learned potential PET-MAD began 18 scans and 40 guesses with the bonds half made, and refined the lowest, which it also tried at 24 other places. Another learned potential climbed from 32 copies of the lowest tops. DFT tried 2 of the lowest paths, and a lower one may exist. Moves between sites and conformers are taken to be faster than the step. One calculator jumped between all these structures, which is the likely cause of any warning on its trajectory's energy.", "known_errors": ["Against 15 barriers of small molecules on Ru, Rh, Ir and NiAl, derived from measurements (three are those of functionals that match molecular beams, one of them RPBE), the mean absolute error was 0.41 eV (46% of the mean size) in rev-vdW-DF2, 0.50 (55%) in r²SCAN+rVV10, 0.35 (39%) in optB88-vdW and 0.16 (18%) in RPBE. On average rev-vdW-DF2 put the 7 from the gas 0.56 eV (77%) too low, the 5 splittings on the surface 0.29 eV (31%) too low and the 3 recombinations 0.28 eV (22%) too high. In rev-vdW-DF2, 29 differences between them of over 0.2 eV (0.87 on average) were 58% off, and 86% had the right sign. So rev-vdW-DF2 missed our pass mark (0.2 eV and 25%, with differences under 50% off and 85% right in sign). RPBE met it. Trends between faces are barely tested. No measured case had a halogen, a precursor or a large ligand, or was on Mo or a silicide.", "In all 26 whole reactions that were checked against tabulated enthalpies (of metal halides, carbonyls and RuO₄), all four methods put the way from the gaseous precursor to the film too far uphill, by a mean 1.6 to 1.9 eV a molecule (47% to 57% of the mean size). Their spread doesn't show this error, and how it's shared among the steps is unknown.", "A random 162 steps were searched again on PET-MAD alone, about three times as hard and from another seed. In rev-vdW-DF2 its top was over 0.1 eV lower (about 14% of a typical barrier) in 24, and that much higher in 11. Only 10 of the lower ones were converged saddles that lead to the products, and those were at most 0.5 eV lower.", "As a test of the program alone, VASP made r²SCAN+rVV10 single points on the same structures for 1099 steps of smaller fragments without spin. Its barriers differed from our DFT code's by a mean 0.004 eV (0.6% of their mean size), and by at most 0.03."], "outcome": "The top is a saddle that was converged on DFT's forces, with a negative curvature along its mode. DFT relaxations from its two sides gave the structures before and after it. Those could stop at 0.05 eV/Å, so either may be a shelf and no true minimum.", "top_above_the_reactants_eV": {"rev-vdW-DF2": 1.18, "r²SCAN+rVV10": 1.37, "optB88-vdW": 1.17, "RPBE": 1.24, "range": "0.20 eV, 16% of their mean size (0.20 eV without RPBE)"}, "reaction_energy_eV": {"rev-vdW-DF2": 1.05, "r²SCAN+rVV10": 1.22, "optB88-vdW": 1.04, "RPBE": 1.05, "range": "0.18 eV, 17% of their mean size (0.18 eV without RPBE)", "signs": "agree"}, "rates": {"about": "By transition-state theory, at kT/h over the highest in free energy of the top and the two sides, with no tunnelling, diffusion or count of equivalent paths. Where two fragments meet, a constant is per site, and is to be multiplied by both coverages. The adsorbate's atoms vibrate harmonically on a rigid slab, with imaginary modes and those under 50 cm⁻¹ raised to that, which understates the entropy of what is loosely bound.", "°C": [200, 300, 400], "forward": {"rev-vdW-DF2_zero_point_change_to_the_top_eV": -0.01, "rev-vdW-DF2_prefactor_over_the_top_at_300_°C_per_s": "2.0e+12", "log10_rate_constant_per_s": {"rev-vdW-DF2": [-0.2, 2.0, 3.5], "r²SCAN+rVV10": [-2.2, 0.3, 2.1], "optB88-vdW": [-0.1, 2.1, 3.6], "RPBE": [-0.9, 1.4, 3.1], "range": [2.1, 1.8, 1.5], "range_without_RPBE": [2.1, 1.8, 1.5]}}, "backward": {"rev-vdW-DF2_zero_point_change_to_the_top_eV": -0.01, "rev-vdW-DF2_prefactor_over_the_top_at_300_°C_per_s": "1.9e+12", "log10_rate_constant_per_s": {"rev-vdW-DF2": [10.9, 11.2, 11.4], "r²SCAN+rVV10": [10.7, 11.0, 11.2], "optB88-vdW": [10.9, 11.2, 11.4], "RPBE": [10.3, 10.7, 10.9], "range": [0.6, 0.5, 0.5], "range_without_RPBE": [0.2, 0.2, 0.2]}}}, "in_rev-vdW-DF2": {"apart": {"TiNCl*": "Ti to 1 N and 4 Ti; Cl to 1 Ti; N to 1 Ti", "TiN*": "Ti to 1 N and 4 Ti; N to 1 Ti", "Cl*": "Cl to 1 Ti"}, "along_the_path": {"before": {"eV_against_the_top_on_the_structures_mesh": -1.16, "parting_Ti1–Cl2_Å": 2.39, "bonded": "Ti to 1 N and 4 Ti; Cl to 1 Ti; N to 1 Ti"}, "top": {"eV_against_the_top_on_the_structures_mesh": 0.0, "parting_Ti1–Cl2_Å": 3.76, "bonded": "Ti to 1 N and 4 Ti; Cl to 1 Ti; N to 1 Ti"}, "after": {"eV_against_the_top_on_the_structures_mesh": -0.11, "parting_Ti1–Cl2_Å": 4.73, "bonded": "Ti to 1 N and 4 Ti; Cl to 1 Ti; N to 1 Ti"}}, "at_the_top": {"bonds_to_the_slab_Å": {"Ti1–N(s)": [1.92], "Ti1–Ti(s)": [2.76, 2.91, 3.05, 3.11], "Cl2–Ti(s)": [2.55], "N3–Ti(s)": [1.87]}, "own_bonds_Å": {"Ti1–N3": 1.74}, "bader_charge_e": -0.74, "bader_charges_e": {"Ti1": 1.19, "Cl2": -0.73, "N3": -1.2}, "work_function_eV": {"clean": 3.17, "with_it": 4.15}, "d_band_centre_of_the_bonded_atoms_when_clean_eV": 0.79, "largest_move_of_a_slab_atom_Å": 0.37, "wavenumbers_cm-1": "59i 90 106 185 190 199 318 574 799", "structure_Å": "Ti1 0.00 0.00 1.94; Cl2 -0.58 -3.69 2.35; N3 -0.21 1.72 2.04; Ti(s) -2.02 -0.42 -0.11; Ti(s) 0.58 -2.18 -0.12; Ti(s) -0.27 2.14 0.21; Ti(s) 2.32 0.43 -0.10; N(s) 0.15 -0.02 0.03; Ti(s) -1.09 -4.53 0.00"}}, "run_times": ["a search for a fragment's poses with the learned potential PET-MAD (99 atoms): 461 s on 16 vCPUs (AMD EPYC).", "a search for a step's saddles with the learned potential PET-MAD (99 atoms): 360 s on 16 vCPUs (AMD EPYC).", "rev-vdW-DF2 search for a saddle and its ends in our DFT code, with the learned potential PET-MAD choosing the steps (99 atoms): 614 s on 16 vCPUs (AMD EPYC).", "rev-vdW-DF2 relaxation of a slab in our DFT code (96 atoms): 72 s on 16 vCPUs (Intel Xeon).", "rev-vdW-DF2 single point on a slab in our DFT code, with a search for lower electronic states, 3 runs (96 to 99 atoms): 50 to 675 s each on 16 vCPUs (AMD EPYC, Intel Xeon).", "r²SCAN+rVV10 single point on a slab in our DFT code, with a search for lower electronic states, 2 runs (96 to 99 atoms): 131 to 159 s each on 16 vCPUs (AMD EPYC).", "optB88-vdW single point on a slab in our DFT code, with a search for lower electronic states, 2 runs (96 to 99 atoms): 86 to 105 s each on 16 vCPUs (Intel Xeon).", "RPBE single point on a slab in our DFT code, with a search for lower electronic states, 2 runs (96 to 99 atoms): 47 to 50 s each on 16 vCPUs (AMD EPYC, Intel Xeon).", "searches for saddles and their ends with a learned potential, and not DFT (99 atoms): 14 s on one shared H100.", "rev-vdW-DF2 force constants of an adsorbate by finite differences in our DFT code (99 atoms): 285 s on 16 vCPUs (AMD EPYC)."]}